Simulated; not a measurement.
{"formula": "MgAg5", "space_group": "C2/m", "property": "optical response and colour of a metal", "method": {"name": "r²SCAN", "program": "dft", "known_error": "In our tests on 21 metals, its reflectance near 633 nm missed the measured one by 4 percentage points in the median, but by 19 to 28 in copper, TiN and AuAl₂, and in an earlier test by 38 in VN."}, "notes": ["The spectrum is that of independent particles, without local fields or spin–orbit coupling. The free electrons' damping isn't calculated, but taken as 0.1 eV. The transitions between bands are smeared by 0.1 eV, and their lifetimes, which would smooth peaks and dips, are left out.", "A reflectance is a flat surface's at normal incidence, and the colour is that of its mirror reflection in daylight. They and ε are means over polarisations. The film is free-standing and has that mean ε, and the sunlight is AM1.5G. The sphere is far smaller than the wavelength, and a value for a range is a mean over photon energy.", "r²SCAN puts the filled d bands of Ag too high, so any transitions from them begin too low, in a true metal by some tenths of an eV.", "The lowest plasmon is taken as the first energy at which ε₁ rises through zero with an ε₂ under 2, or under 5 if that zero is sharp. The strongest peak of energy loss can lie far higher."], "values": {"unscreened_plasma_energy_of_free_electrons_eV": 8.51, "polarisation_of_plasmon_and_onset": "none, as they are those of the mean ε", "lowest_plasmon_eV": 7.18, "interband_onset_eV": null, "reflectance_percent": {"450 nm": 79, "550 nm": 93, "633 nm": 95, "650 nm": 95}, "permittivity_at_633_nm": {"ε1": -18, "ε2": 2.2}, "interband_ε2": {"0.5 eV": 51, "0.75 eV": 16, "1 eV": 6.3, "1.25 eV": 3.3, "1.5 eV": 2.2, "2 eV": 1.2, "3 eV": 3.1, "5 eV": 3.6}, "plasmonic_quality_−ε1/ε2_at_633_nm": 8.1, "colour_CIELAB": {"L*": 97, "a*": -4, "b*": 12, "C*": 13}, "sunlight_absorbed_by_an_opaque_piece_percent": 10, "daylight_through_a_10_nm_film_percent": 56, "width_of_hyperbolic_range_eV": 0.0, "absorption_of_a_small_sphere_in_water_um2_per_um3": {"400 to 700 nm": 42, "700 to 1350 nm": 0.6}, "mean_interband_ε2_from_800_to_2500_nm": 12}, "structure": {"cell": {"a": 5.037, "b": 8.736, "c": 5.033, "beta": 109.48}, "sites": [["Mg", "2a", 0, 0, 0], ["Ag", "2d", 0, 0.5, 0.5], ["Ag", "4g", 0, 0.3336, 0], ["Ag", "4h", 0, 0.1667, 0.5]], "relaxed_in": "r²SCAN", "starting_structure": "a calculated one from the Alexandria database"}, "ground_state": {"method": "r²SCAN", "program": "dft", "energy_above_hull_meV_per_atom": 7, "magnetic_order": "none"}, "notes_on_the_results": {"notes": ["With the transitions between bands, the lowest plasmon lies at 7.18 eV, where the mean ε₁ rises through zero and ε₂, with the free electrons' part, is 1.8.", "Up to 8 eV, the mean ε₂ of the transitions between bands has a local peak of 4.9 at 3.6 eV. It is already over 1 at 0.3 eV, the lowest energy that is looked at, so no onset is given. But it falls under 1 higher up. Counting only energies below 5 eV, it stays there longest from 2.26 eV, and that stretch ends at 2.70 eV. A clear window, in which it stays under 1 just above the plasmon, is looked for only where the plasmon lies under 5 eV.", "Between 0.5 and 5 eV, a small sphere of it in water absorbs with its most prominent peak at 2.80 eV, where its cross-section for each volume is 189 μm² per μm³ and ε is −3.7 + 1.1i for the polarisation that absorbs most. The sphere's plasmon needs ε₁ near −3.5 and a small ε₂.", "From 7.14 eV to 7.25 eV, ε₁ is negative for one polarisation and positive for another. But to count as hyperbolic it has to be larger in size than ε₂ in both, and no such range is 0.05 eV wide. Within that stretch it comes nearest at 7.18 eV, where ε is −0.04 + 1.9i along b and 0.04 + 1.7i at 54° from a."]}, "run_times": {"this_property": ["r²SCAN single point with independent-particle optics (6 atoms, 576 k-points, 288-point k-mesh for the optics, 87 bands, k·p interpolation between the k-points): 2.4 min on 4 vCPUs (Intel Xeon)."]}}